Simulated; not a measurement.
{"material": "amorphous SiO₂/largely crystalline HfO₂ with an oxide layer of Ac", "family": "dipole layers between amorphous silica and largely crystalline hafnia", "design": {"dopant": "Ac", "codopant": null, "share": 50}, "added_cations_1e14_per_cm2": {"Ac": 7.26}, "method": "Learned potentials made this structure. NEP89 quenched the two films, and PET-MAD relaxed them, and then, with every mass set to 25 u, melted the middle of the stack at 5000 K, held it at 3200 K for 4.5 ps, cooled it to 1400 K in 9 ps and then to 100 K, and relaxed it. r²SCAN at 500 eV (PAW, Γ point, dipole correction) then relaxed it for up to 12 steps, towards 0.12 eV/Å. Atoms tagged 0 stayed where the potentials put them, and those tagged 2 moved as one body. The undoped stacks' and crystalline oxides' values were calculated beforehand in the DFT code, with the same PAW files. A threshold shift is the vacuum step of a blank, which is the same stack with a layer of HfO₂, less this stack's.", "check_against_measurements": "This method missed its check: for six elements, differences between mean shifts were 0.32 V off, where 0.25 was allowed and predicting no change gives 0.44. That supports a large change's direction, and not its size. The other quantities are unchecked. No measured shift was compared for Ac.", "limits": "There is no silicon channel, gate metal or fixed charge, and the layer was put at the interface by hand. The potentials have no explicit long-range electrostatics. PET-MAD's energies favour large dipoles more than r²SCAN's do, so it probably exaggerates differences between layers. The slab's free faces can set its gap. The melt's height is fixed by an assumed volume for each oxide, which the added thickness mostly repeats.", "note": "This is one small glass. Its step scatters from glass to glass by 0.6 to 1.2 V, depending on the layer, so only the mean of many is a prediction. A state's shares are as the DFT code divides it among the atoms, and another division would give other shares.", "zero_of_the_shifts": "The blank only adds HfO₂ to HfO₂, which should shift nothing, yet its vacuum step lies 0.26 ± 0.05 V from that of the stack with no layer, for an unknown cause. So the zero of these shifts is unsure by about that much, and those from the blank were mostly more negative than the measured ones.", "threshold_shift_of_all_cells_V": {"mean": -0.705, "standard_error": 0.076, "cells": 128, "mean_from_the_stack_with_no_layer": -0.44}, "r2SCAN": {"vacuum_step_hafnia_less_silica_eV": -0.593, "slab_gap_eV": 3.813, "highest_filled_state_shares": {"Si": 0.0, "O": 0.95, "Hf": 0.04, "Ac": 0.01}, "lowest_empty_state_shares": {"Si": 0.06, "O": 0.65, "Hf": 0.15, "Ac": 0.14}, "threshold_shift_V": -1.549, "largest_force_left_eV_per_angstrom": 0.052, "dopants": {"Ac": {"effective_coordination_number": 5.78, "oxygen_bond_angstrom": 2.521, "share_of_its_oxygens_on_Si": 0.62, "share_of_its_oxygens_on_Hf": 0.41}}, "Si_O_Si_bridges": 38, "oxygens_on_one_Si": 20, "O_O_bonds": 0}, "structure_from_the_learned_potentials": {"cell_angstrom": [10.5, 10.5, 30.0], "elements": "Si Si O O O Si O Si Si O O Si O O Si O O O O O O Si O O Si Si Si Si O O O Si O O O O Si O Si O O O O O Si O O O Si O O Si O Si O O Si O O O Si O Si O O O O O Si O Si O Hf O Hf O O O O O O O O O Hf Hf Hf Hf O O O O O O O Hf Hf Hf O O O O O Hf Hf O O O O Hf O Hf O O O Hf O Hf Hf O Hf O O Hf O O O O Hf Hf Hf O Hf O O O O O Hf O Hf O O O Ac O O Ac O O O O O Ac Ac O Ac O Ac O O O Ac Ac", "tags": "11010011101110000100101101000010011000100000001101111100010111110011101111111111112121212122211211222122222122221212212212121221212111212111122211111111111111111111", "positions_angstrom": [[8.34, 0.525, 17.238], [5.779, 7.584, 9.534], [6.332, 1.3, 5.205], [7.035, 8.059, 14.005], [5.314, 8.679, 8.412], [4.929, 1.329, 6.059], [4.094, 9.659, 12.526], [1.578, 1.975, 12.333], [0.581, 5.907, 14.208], [9.841, 3.925, 6.932], [5.202, 1.457, 12.008], [2.176, 3.411, 15.017], [0.212, 1.103, 12.36], [1.359, 10.039, 5.452], [8.41, 9.022, 7.399], [3.289, 8.158, 5.632], [5.456, 6.79, 6.428], [10.113, 4.827, 10.554], [3.045, 9.826, 7.645], [9.927, 9.384, 6.97], [4.549, 6.614, 10.024], [8.284, 3.799, 7.394], [5.633, 6.187, 12.757], [3.886, 5.077, 19.082], [10.483, 0.13, 6.097], [1.133, 4.951, 11.223], [7.74, 1.018, 5.979], [6.879, 6.454, 7.123], [4.402, 2.863, 6.139], [0.426, 1.409, 6.967], [9.101, 2.374, 10.832], [3.821, 6.833, 6.411], [3.861, 0.31, 5.368], [9.37, 2.463, 21.085], [4.442, 7.524, 14.794], [8.003, 7.577, 6.794], [0.567, 2.962, 7.358], [3.082, 6.84, 7.889], [9.107, 1.239, 12.014], [7.867, 2.301, 6.966], [8.279, 9.181, 8.991], [9.19, 0.723, 5.226], [6.716, 6.516, 8.742], [3.444, 5.372, 5.784], [4.472, 10.071, 8.418], [1.948, 3.514, 6.784], [8.366, 1.524, 13.39], [4.302, 10.457, 9.957], [2.856, 9.693, 6.014], [9.608, 1.403, 16.617], [1.511, 3.449, 11.673], [3.446, 5.821, 9.1], [6.672, 8.27, 10.743], [9.245, 5.16, 18.712], [8.104, 3.951, 8.986], [0.556, 2.949, 8.976], [3.469, 4.04, 6.734], [7.87, 1.147, 18.665], [7.447, 10.14, 6.761], [3.55, 4.225, 15.045], [5.812, 6.975, 14.138], [0.94, 5.855, 12.548], [9.598, 3.465, 9.771], [8.318, 10.432, 11.372], [3.98, 4.497, 8.239], [5.157, 0.792, 7.592], [2.233, 5.464, 10.145], [9.462, 6.077, 14.334], [4.088, 0.398, 11.496], [7.414, 4.981, 6.698], [8.221, 8.995, 10.578], [9.259, 7.991, 11.193], [7.372, 6.697, 20.508], [7.544, 8.632, 19.64], [7.696, 1.188, 20.704], [2.43, 0.145, 20.646], [8.963, 6.797, 18.739], [2.623, 1.112, 11.505], [4.219, 10.422, 18.795], [0.808, 7.942, 19.116], [5.641, 7.899, 21.038], [5.742, 5.362, 21.089], [2.349, 9.56, 24.786], [0.274, 5.021, 19.409], [2.347, 2.876, 23.261], [2.301, 3.853, 19.646], [5.846, 8.124, 23.267], [9.504, 8.948, 19.422], [4.097, 6.721, 22.781], [6.049, 2.609, 20.921], [9.348, 9.556, 24.791], [7.597, 9.243, 22.974], [2.346, 1.499, 24.733], [9.424, 7.574, 21.103], [5.91, 2.538, 14.763], [4.099, 0.21, 24.358], [2.376, 9.322, 19.119], [0.922, 1.176, 17.374], [2.348, 6.75, 24.736], [0.597, 9.243, 22.971], [0.6, 6.722, 22.78], [2.067, 10.058, 17.102], [0.597, 3.993, 22.968], [5.847, 2.876, 23.261], [7.598, 0.209, 24.359], [2.345, 4.308, 24.787], [7.596, 6.723, 22.78], [6.172, 6.346, 18.829], [4.096, 1.472, 22.777], [7.598, 5.459, 24.36], [0.6, 1.471, 22.775], [9.348, 2.875, 23.261], [5.958, 0.07, 20.576], [5.849, 4.304, 24.79], [9.329, 10.406, 20.862], [4.097, 5.46, 24.362], [7.599, 1.471, 22.776], [5.634, 8.906, 19.05], [0.598, 5.459, 24.359], [9.348, 6.746, 24.734], [0.499, 1.285, 20.699], [4.098, 3.994, 22.973], [2.324, 5.35, 20.993], [9.348, 8.125, 23.265], [2.392, 7.91, 21.105], [4.101, 9.246, 22.97], [9.348, 1.495, 24.729], [8.03, 4.698, 19.753], [2.349, 8.126, 23.264], [4.254, 1.152, 20.607], [0.598, 0.21, 24.357], [2.149, 2.23, 13.843], [4.092, 6.53, 20.668], [6.423, 5.907, 15.288], [5.847, 9.554, 24.795], [0.992, 2.416, 18.945], [9.348, 4.306, 24.788], [2.235, 2.632, 21.177], [5.868, 4.135, 19.461], [5.917, 3.857, 17.483], [0.782, 6.654, 20.709], [5.849, 1.494, 24.728], [7.598, 3.994, 22.971], [5.845, 6.745, 24.736], [6.324, 0.035, 13.82], [4.389, 0.084, 15.183], [7.438, 4.133, 13.062], [8.099, 3.391, 15.198], [6.054, 8.424, 17.179], [0.877, 4.364, 14.768], [1.421, 7.057, 14.905], [8.95, 9.511, 17.444], [7.156, 0.664, 16.181], [8.135, 7.332, 16.418], [8.156, 6.177, 12.227], [2.096, 2.521, 16.389], [4.801, 1.712, 16.788], [0.461, 10.48, 19.026], [2.758, 9.143, 14.528], [4.032, 2.635, 19.24], [3.825, 7.822, 18.948], [9.034, 4.741, 17.187], [4.585, 6.078, 16.912], [5.127, 3.749, 12.991]]}, "structure_after_r2SCAN": {"cell_angstrom": [10.5, 10.5, 30.0], "elements": "Si Si O O O Si O Si Si O O Si O O Si O O O O O O Si O O Si Si Si Si O O O Si O O O O Si O Si O O O O O Si O O O Si O O Si O Si O O Si O O O Si O Si O O O O O Si O Si O Hf O Hf O O O O O O O O O Hf Hf Hf Hf O O O O O O O Hf Hf Hf O O O O O Hf Hf O O O O Hf O Hf O O O Hf O Hf Hf O Hf O O Hf O O O O Hf Hf Hf O Hf O O O O O Hf O Hf O O O Ac O O Ac O O O O O Ac Ac O Ac O Ac O O O Ac Ac", "tags": "11010011101110000100101101000010011000100000001101111100010111110011101111111111112121212122211211222122222122221212212212121221212111212111122211111111111111111111", "positions_angstrom": [[8.32, 0.178, 17.161], [5.768, 7.578, 9.54], [6.332, 1.3, 5.205], [7.061, 7.808, 13.987], [5.314, 8.679, 8.412], [4.929, 1.329, 6.059], [4.068, 9.494, 12.403], [1.588, 1.874, 12.27], [0.619, 5.722, 14.216], [9.841, 3.925, 6.932], [5.26, 1.297, 11.966], [2.159, 3.182, 14.996], [0.233, 1.006, 12.188], [1.359, 10.039, 5.452], [8.41, 9.022, 7.399], [3.289, 8.158, 5.632], [5.456, 6.79, 6.428], [10.123, 4.754, 10.581], [3.045, 9.826, 7.645], [9.927, 9.384, 6.97], [4.525, 6.619, 10.007], [8.284, 3.799, 7.394], [5.685, 6.019, 12.624], [3.868, 4.699, 18.986], [10.483, 0.13, 6.097], [1.151, 4.876, 11.225], [7.74, 1.018, 5.979], [6.879, 6.454, 7.123], [4.402, 2.863, 6.139], [0.426, 1.409, 6.967], [9.056, 2.296, 10.788], [3.821, 6.833, 6.411], [3.861, 0.31, 5.368], [9.358, 2.058, 21.031], [4.42, 7.268, 14.67], [8.003, 7.577, 6.794], [0.567, 2.962, 7.358], [3.082, 6.84, 7.889], [9.111, 1.143, 11.968], [7.867, 2.301, 6.966], [8.279, 9.181, 8.991], [9.19, 0.723, 5.226], [6.716, 6.516, 8.742], [3.444, 5.372, 5.784], [4.472, 10.071, 8.418], [1.948, 3.514, 6.784], [8.464, 1.333, 13.401], [4.294, 10.454, 9.921], [2.856, 9.693, 6.014], [9.579, 1.064, 16.534], [1.554, 3.377, 11.661], [3.431, 5.818, 9.102], [6.66, 8.253, 10.734], [9.246, 4.852, 18.632], [8.104, 3.951, 8.986], [0.556, 2.949, 8.976], [3.469, 4.04, 6.734], [7.901, 0.748, 18.627], [7.447, 10.14, 6.761], [3.555, 3.955, 15.046], [5.809, 6.744, 14.051], [1.002, 5.767, 12.56], [9.585, 3.417, 9.783], [8.319, 10.344, 11.343], [3.98, 4.497, 8.239], [5.157, 0.792, 7.592], [2.211, 5.427, 10.117], [9.508, 5.906, 14.308], [4.101, 0.297, 11.478], [7.414, 4.981, 6.698], [8.224, 8.91, 10.569], [9.257, 7.884, 11.145], [7.368, 6.323, 20.448], [7.538, 8.278, 19.615], [7.679, 0.744, 20.639], [2.404, -0.244, 20.52], [8.94, 6.481, 18.662], [2.67, 1.067, 11.449], [4.242, 10.061, 18.72], [0.824, 7.609, 19.06], [5.635, 7.51, 21.018], [5.728, 4.94, 21.043], [2.349, 9.121, 24.714], [0.261, 4.693, 19.336], [2.346, 2.437, 23.188], [2.294, 3.48, 19.584], [5.846, 7.686, 23.194], [9.49, 8.576, 19.322], [4.097, 6.283, 22.708], [6.056, 2.192, 20.847], [9.348, 9.117, 24.718], [7.596, 8.805, 22.901], [2.346, 1.061, 24.661], [9.437, 7.182, 21.038], [5.902, 2.231, 14.679], [4.099, -0.228, 24.286], [2.366, 9.016, 18.929], [0.88, 0.899, 17.299], [2.347, 6.311, 24.663], [0.597, 8.804, 22.898], [0.6, 6.284, 22.707], [2.072, 9.816, 16.994], [0.597, 3.554, 22.895], [5.847, 2.438, 23.188], [7.598, -0.23, 24.287], [2.345, 3.87, 24.715], [7.595, 6.285, 22.708], [6.051, 6.082, 18.872], [4.096, 1.034, 22.704], [7.597, 5.021, 24.287], [0.599, 1.033, 22.702], [9.347, 2.437, 23.188], [5.942, -0.337, 20.541], [5.848, 3.866, 24.717], [9.344, 9.997, 20.807], [4.097, 5.021, 24.289], [7.598, 1.033, 22.704], [5.635, 8.496, 18.974], [0.598, 5.02, 24.286], [9.348, 6.308, 24.661], [0.482, 0.897, 20.612], [4.097, 3.555, 22.9], [2.326, 4.955, 20.922], [9.347, 7.687, 23.192], [2.405, 7.487, 21.077], [4.1, 8.807, 22.897], [9.347, 1.057, 24.657], [8.016, 4.384, 19.656], [2.348, 7.687, 23.191], [4.245, 0.753, 20.514], [0.598, -0.228, 24.284], [2.102, 2.024, 13.809], [4.108, 6.144, 20.57], [6.364, 5.616, 15.169], [5.846, 9.115, 24.722], [0.952, 2.077, 18.902], [9.348, 3.868, 24.715], [2.241, 2.23, 21.106], [5.831, 3.747, 19.393], [6.003, 3.532, 17.437], [0.8, 6.295, 20.635], [5.848, 1.055, 24.655], [7.598, 3.555, 22.898], [5.844, 6.306, 24.663], [6.349, -0.172, 13.743], [4.387, -0.202, 15.097], [7.491, 3.921, 12.991], [8.063, 3.117, 15.186], [6.046, 8.04, 17.125], [0.886, 4.158, 14.711], [1.457, 6.824, 14.986], [8.928, 9.159, 17.349], [7.116, 0.36, 16.143], [8.161, 6.998, 16.285], [8.189, 6.007, 12.2], [2.024, 2.298, 16.364], [4.762, 1.429, 16.69], [0.419, 10.143, 18.906], [2.731, 8.916, 14.394], [4.041, 2.272, 19.189], [3.768, 7.477, 18.87], [9.089, 4.455, 17.099], [4.537, 5.813, 16.82], [5.169, 3.57, 12.952]]}, "run_times": ["melt and quench of 2 cells with the learned potential PET-MAD, 64 runs (164 atoms): 2,915 to 5,634 s each on 4 vCPUs (AMD EPYC, Intel Xeon).", "r²SCAN relaxation, 128 runs (164 atoms): 361 to 2,056 s each on 16 vCPUs (AMD EPYC, Intel Xeon).", "HSE06 single point, 4 runs (164 atoms): 862 to 1,192 s each on 16 vCPUs (AMD EPYC)."]}